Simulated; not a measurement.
{"formula": "Pb2SbI", "space_group": "R-3m", "property": "Bader charges", "method": {"name": "r²SCAN+rVV10, with Bader's analysis of the density", "program": "our DFT code", "known_error": "In our tests on over 100 crystals, our DFT code's and VASP's mean charges of an element differed by 0.01 e in the median, and by about 0.3 e at most, in perchlorates, where our DFT code's match a calculation with all the electrons."}, "notes": ["A Bader charge is not an oxidation state: in a salt it's usually smaller, and in an alloy it also counts how the atoms share the space.", "Our own script averages the atoms' charges, and gives any maximum of the density on a bond between two like atoms of a non-metal or metalloid to those atoms.", "The values leave out spin–orbit coupling.", "The remaining notes are on the crystal's structure and ground state.", "Without spin–orbit coupling, the gap in r²SCAN+rVV10 of a compound of Pb, Bi or Po can be far wider than the real one, as it is in PbTe and Bi₂Te₃."], "values": {"mean_charges_e": {"Pb": 0.65, "Sb": -0.74, "I": -0.57}, "mean_basin_volumes_Å3": {"Pb": 29.6, "Sb": 38.0, "I": 45.1}}, "structure": {"cell": {"a": 4.601, "c": 23.288}, "sites": [["Pb", "6c", 0, 0, 0.2628], ["Sb", "3a", 0, 0, 0], ["I", "3b", 0, 0, 0.5]], "relaxed_in": "r²SCAN+rVV10", "starting_structure": "a calculated one, made by putting other elements into a structure from the Materials Project or the Crystallography Open Database and relaxing it with the learned potential PET-OMat"}, "ground_state": {"method": "r²SCAN+rVV10", "program": "our DFT code", "energy_above_hull_meV_per_atom": 0, "magnetic_order": "none"}, "notes_on_the_results": {"notes": ["The remaining notes are on the crystal's structure and ground state.", "Spin–orbit coupling takes the ground state's density of states at the Fermi level from 0.00 to 0.04 per eV per atom."]}, "run_times": {"this_property": ["Our DFT code, r²SCAN+rVV10 single point with Bader charges (4 atoms, 1,728 k-points): 17 s on 4 vCPUs (AMD EPYC)."]}}